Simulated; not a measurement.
{"formula": "V3Ge", "space_group": "Pm-3n", "property": "electron–phonon coupling and superconductivity", "method": {"name": "An attempt at harmonic phonons and their coupling to the electrons by linear response in r²SCAN, without spin–orbit coupling, and then at the isotropic Eliashberg equations, with an assumed μ* of 0.13, the conventional value (arXiv:cond-mat/9604124), which we take at the phonons' root mean square energy", "program": "dft", "known_error": "In our tests on 39 superconductors it gave 0.3 to 5.5 times the measured transition temperature, and typically 1.3 times, on 20 its λ was typically 1.5 times the value inferred from experiment, and a few metals that hardly superconduct, or don't, got transitions of up to 12 K."}, "notes": ["The DFT code relaxed the crystal again in r²SCAN, where its volume is the same. Linear response gave its harmonic phonons and their coupling to the electrons, on a mesh that stands for a supercell 14 Å wide. The electrons' smearing of 0.4 eV, with which the phonons were calculated, can hide a weak charge-density wave. For the sums over the Fermi surface, the phonons and their coupling were interpolated onto a much denser mesh.", "In our test, V and two compounds of Ni got three to five times their measured transitions, and other crystals that are rich in V, Cr or Ni may too."], "caution": "Some of these results are doubtful; see the notes after them.", "structure": {"cell": {"a": 4.736}, "sites": [["V", "6c", 0.25, 0, 0.5], ["Ge", "2a", 0, 0, 0]], "relaxed_in": "r²SCAN", "starting_structure": "a measured one from the Crystallography Open Database"}, "values": {"electron_phonon_coupling_lambda": null, "superconducting_temperature_K": null}, "measured": ["The measured electron–phonon coupling is 0.61, by McMillan's formula (quoted by Li et al., arXiv:2602.24028, 2026).", "The measured superconducting critical temperature is 6 K (quoted by Levanyuk and Suris, Soviet Physics Uspekhi, 1967).", "The measured Sommerfeld coefficient is 32.33 mJ/K² per mole of formula units, by relaxation calorimetry, on a polycrystal (Nakahira et al., arXiv:2111.12391, 2021).", "The coupling isn't measured directly. It is fitted to a tunnelling spectrum, or worked out from the critical temperature with an assumed Coulomb repulsion.", "A measured coefficient includes the enhancement of the electrons' mass by phonons and by spin fluctuations."], "ground_state": {"method": "r²SCAN", "program": "dft", "energy_above_hull_meV_per_atom": 0, "magnetic_order": "ferromagnetic", "kind_of_order_is_decided_in_this_method": false}, "notes_on_the_results": {"notes": ["No value is given. The ground state has moments, which a run in PBEsol didn't keep, and this calculation is of the crystal without them.", "Its Fermi surface has features that are too fine for the mesh. There were 3 runs, in which the phonons' mesh, the k-points and the Fermi surface's mesh stood for supercells of the following widths. At 14, 28 and 85 Å, the Fermi surface wasn't well resolved, and λ was 2.61. At 14, 28 and 114 Å, the same happened. At 14, 28 and 152 Å, the Fermi surface wasn't well resolved, and λ was 2.70. No larger mesh was tried, by our limits on a calculation's memory and time. The run's numbers follow all the same. They may be far off.", "Coupling: λ = 2.70, with 2.42 states per eV per atom at r²SCAN's Fermi level. The density of states is averaged over much less than 0.1 eV, and a mean over that range differs from it. The phonons that couple have a logarithmic mean of 20.3 meV and a root mean square of 23.6 meV, so λ⟨ω²⟩ = 1507 meV². That product goes inversely as the mass of the atoms that move, so it weighs light atoms most, and compares the strength of scattering only between crystals of like masses. The highest phonon is 35.1 meV.", "Phonons under 23.9 meV give half of λ. By wavevector, the 37% of the zone that couples most strongly gives half. The three lowest of the 24 branches give 27%. By the atoms that move, V gives 2.02 and Ge gives 0.69.", "Transition: the isotropic Eliashberg equations give 48.8 K with an assumed repulsion of μ* = 0.13 at the phonons' root mean square energy, 53.1 K with 0.10 and 44.6 K with 0.16. McMillan's formula gives 38.4 K, and Allen and Dynes's 47.5 K.", "The anisotropic equations, which let the gap vary over the Fermi surface as it can in a clean crystal, and follow the density of states away from the Fermi level, give 39.4 K. At a quarter of that temperature, the middle 90% of the states at the Fermi level have gaps of 7.95 to 9.04 meV, a spread of 13% of their mean.", "The coupling makes the electrons 1 + λ = 3.70 times as heavy, and with that their heat capacity over the temperature is γ = 84.57 mJ/(mol K²) per formula unit. The bands alone give a plasma energy of E = 3.5 eV and a Fermi speed of v = 0.16 × 10⁶ m/s, in the mean over directions. Without defects, the London penetration depth is then ħc√(1 + λ)/E = 108 nm. Mitrović's fit gives a superconducting gap of Δ = 10.9 meV for the isotropic transition, and so a coherence length of ħv/(πΔ(1 + λ)) = 0.837 nm.", "With an eighth of the points on the mesh for the Fermi surface, λ comes out within 1%, and the transition 0.3 K lower. The density of states on the mesh for the Fermi surface is 17% above the converged one, so λ is probably about as much too high. The figure that is given for the states at the Fermi level is the converged one, and not the mesh's. These numbers are from the run at 14, 28 and 152 Å. The phonons were calculated directly at none of the wavevectors that would double the primitive cell, so an instability there could be missed.", "Its λ is over 1.3, and one so large is often overstated. In our test, three compounds with one got about two to four times the λ that measurements give. The Fermi level lies on a narrow peak, where the density of states is 86% above its mean over about 0.2 eV either way. The smeared phonons don't feel that peak, and scattering would wash it out, so λ may be too high. Spin fluctuations are left out, and if they are strong here they would lower the transition, or remove it.", "The remaining notes are on the crystal's structure and ground state.", "The magnetic order is undecided, since the lowest states are too close to rank with confidence. DFT often gives a metal weak moments that the real one lacks, so this one's may not be real."]}, "run_times": {"this_property": ["r²SCAN single point, 2 runs (8 atoms): 4 s (5×5×5 k-mesh) and 6 s (864 k-points) on 4 vCPUs (AMD EPYC).", "r²SCAN relaxation (8 atoms, 500 k-points, 2 steps): 10 s on 4 vCPUs (AMD EPYC).", "r²SCAN DFPT electron–phonon coupling with its ground state, Boltzmann resistivity and Eliashberg equations (8 atoms, 6×6×6 k-mesh, 3×3×3 q-mesh, 18×18×18 fine k- and q-mesh): 41 min on 16 vCPUs (AMD EPYC).", "r²SCAN DFPT electron–phonon coupling with its ground state, Boltzmann resistivity and Eliashberg equations, 2 runs (8 atoms, 6×6×6 k-mesh, 3×3×3 q-mesh): 35 min (24×24×24 fine k- and q-mesh) and 1.9 h (32×32×32 fine k- and q-mesh) on 60 vCPUs (Intel Xeon).", "Together these used 159 vCPU-hours."]}}